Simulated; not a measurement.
{"formula": "Ca2ZrF8", "space_group": "I-42m", "property": "Bader charges", "method": {"name": "r²SCAN, with Bader's analysis of the density", "program": "our DFT code", "known_error": "In our tests on over 100 crystals, our DFT code's and VASP's mean charges of an element differed by 0.01 e in the median, and by about 0.3 e at most, in perchlorates, where our DFT code's match a calculation with all the electrons."}, "notes": ["A Bader charge is not an oxidation state: in a salt it's usually smaller, and in an alloy it also counts how the atoms share the space.", "Our own script averages the atoms' charges, and gives any maximum of the density on a bond between two like atoms of a non-metal or metalloid to those atoms.", "The remaining notes are on the crystal's structure and ground state.", "The gap of a halide in r²SCAN is typically 25 to 35% too narrow, by our tests."], "structure": {"cell": {"a": 5.2, "c": 11.217}, "sites": [["Ca", "4e", 0, 0, 0.3274], ["Zr", "2a", 0, 0, 0], ["F", "8i", 0.1792, 0.1792, 0.1633], ["F", "8i", 0.2393, 0.2393, 0.4442]], "relaxed_in": "r²SCAN", "starting_structure": "a calculated one, made by putting other elements into a structure from the Materials Project or the Crystallography Open Database and relaxing it with the learned potential PET-OMat"}, "values": {"mean_charges_e": {"Ca": 1.71, "Zr": 2.91, "F": -0.79}, "mean_basin_volumes_Å3": {"Ca": 11.9, "Zr": 9.3, "F": 14.8}}, "ground_state": {"method": "r²SCAN", "program": "our DFT code", "energy_above_hull_meV_per_atom": 35, "magnetic_order": "none"}, "run_times": {"this_property": ["Our DFT code, r²SCAN single point with Bader charges (11 atoms, 245 k-points): 10 s on 4 vCPUs (AMD EPYC)."]}}